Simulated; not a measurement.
{"formula": "Zr2Co2Al", "space_group": "Cmmm", "property": "electric field gradients and quadrupole couplings", "method": {"name": "r²SCAN", "program": "dft", "known_error": "In our tests on 74 crystals, none a known magnet or with a U, 83 quadrupole couplings lay typically 10% from the measured ones, but small ones can be far off, and in four salts with nearly degenerate d orbitals Fe's Mössbauer splittings were mostly 1.6 to 3 times too large."}, "notes": ["The gradients are for atoms at rest. Vzz is the tensor's principal value of largest size. A coupling is the size of eQVzz/h, for the isotope's tabulated quadrupole moment Q (Stone, IAEA, INDC(NDS)-0833, 2021).", "The gradients are those of the magnetic state, whose order, uneven filling of the orbitals or slight distortion can give a site a gradient or an asymmetry that the structure's symmetry forbids. Where it makes a site's atoms differ, the largest is given. An NQR line leaves out the hyperfine field of that order, which would split it.", "The remaining notes are on the crystal's structure and ground state.", "r²SCAN puts the magnetic metals Cr, Fe and Co too low in energy beside many of their compounds, so one that has been made can seem unstable, most of all where that element is among its competing phases.", "r²SCAN can give a metal moments that are too large, or that the real one lacks, and can choose the wrong order."], "caution": "Some of these results are doubtful; see the notes after them.", "values": {"sites": {"Zr": {"Vzz_1e21_V_per_m2": 2.19, "asymmetry": 0.74, "isotope": "91Zr", "quadrupole_coupling_size_MHz": 9.33, "highest_NQR_line_MHz": 2.58}, "Co": {"Vzz_1e21_V_per_m2": 6.92, "asymmetry": 0.65, "isotope": "59Co", "quadrupole_coupling_size_MHz": 70.3, "highest_NQR_line_MHz": 14.4}, "Al": {"Vzz_1e21_V_per_m2": -4.44, "asymmetry": 0.46, "Vzz_axis": "along b (towards a neighbouring Co)", "isotope": "27Al", "quadrupole_coupling_size_MHz": 15.7, "highest_NQR_line_MHz": 4.55}}}, "structure": {"cell": {"a": 4.01, "b": 13.008, "c": 3.183}, "sites": [["Zr", "4i", 0, 0.1422, 0], ["Co", "4j", 0, 0.3143, 0.5], ["Al", "2c", 0.5, 0, 0.5]], "relaxed_in": "r²SCAN", "starting_structure": "a guess, made by putting other elements into a structure that a learned potential had relaxed, and scaling its cell"}, "ground_state": {"method": "r²SCAN", "program": "dft", "energy_above_hull_meV_per_atom": 124, "magnetic_order": "antiferromagnetic"}, "notes_on_the_results": {"notes": ["By Löwdin's projections, Al's p orbital along the axis of Vzz holds 0.95 electrons, and the two across it 0.78 each on average. These counts move charge from anions to cations, so they compare only between sites with like neighbours, and to about 0.03 electron. In our tests an imbalance of under 0.2 electron followed the gradient poorly.", "At Zr and Co, a coarser mesh of k-points may change the gradient by up to a quarter, or by 0.04 × 10²¹ V/m² where it is small.", "The remaining notes are on the crystal's structure and ground state.", "Started from a learned potential's guess instead, DFT relaxes the crystal into another form, with space group Cmmm and 16.61 Å³ per atom, which is 21 meV per atom lower.", "Another structure of this formula, one from OQMD in space group Immm, lies 57 meV per atom below the crystal."]}, "run_times": {"this_property": ["r²SCAN single point with electric field gradients, 2 runs (10 atoms, spin-polarised): 33 s (1,144 k-points) and 35 s (2,520 k-points) on 16 vCPUs.", "r²SCAN single point (10 atoms, 540 k-points, spin-polarised): 34 s on 16 vCPUs (Intel Xeon).", "Together these used 27 vCPU-minutes."]}}